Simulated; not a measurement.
{"formula": "Au2InAlTe4", "space_group": "I-4", "property": "piezoelectric response", "method": {"name": "r²SCAN+rVV10, from the Berry phases and stresses of strained cells, the Born charges and the vibrations at Γ, at 0 K, with the response to a field in r²SCAN", "program": "dft", "known_error": "In our tests of r²SCAN on three crystals like wurtzite, d₃₃ was 2 to 20% from the measured one, and a soft crystal's coefficients, or those whose electrons' and atoms' parts largely cancel, can be much further off."}, "notes": ["The coefficients are the independent ones of one domain, in Voigt's notation, with x along a and y in the plane of a and b. e is for a held strain, and d for a free crystal. Both change sign in the inverted crystal.", "The values leave out spin–orbit coupling.", "The remaining notes are on the crystal's structure and ground state.", "The ground state's two gaps alone don't show whether spin–orbit coupling has inverted the bands.", "Without spin–orbit coupling, a narrow gap in r²SCAN+rVV10 of a compound of Sb, Te, Hg or Tl can be too wide as well as too narrow.", "With spin–orbit coupling a gap in r²SCAN+rVV10 is usually too narrow, unless the bands are inverted, so it needn't be nearer the real one than the gap without."], "caution": "Some of these results are doubtful; see the notes after them.", "structure": {"cell": {"a": 6.312, "c": 12.503}, "sites": [["Au", "2a", 0, 0, 0], ["Au", "2c", 0, 0.5, 0.25], ["In", "2b", 0, 0, 0.5], ["Al", "2d", 0, 0.5, 0.75], ["Te", "8g", 0.2375, 0.2502, 0.8694]], "relaxed_in": "r²SCAN+rVV10", "starting_structure": "a calculated one from the Open Quantum Materials Database"}, "values": {"largest_longitudinal_e_C_per_m2": null, "largest_longitudinal_d_pC_per_N": null, "largest_shear_d_pC_per_N": null, "size_of_hydrostatic_d_pC_per_N": null, "largest_longitudinal_g_mV_m_per_N": null, "largest_thickness_coupling_k2_percent": null, "largest_shear_thickness_coupling_k2_percent": null, "largest_clamped_film_e31f_C_per_m2": null, "largest_harvesting_figure_GPa": null, "e_C_per_m2": null, "d_pC_per_N": null}, "ground_state": {"method": "r²SCAN+rVV10", "program": "dft", "energy_above_hull_meV_per_atom": 46, "magnetic_order": "none"}, "notes_on_the_results": {"notes": ["The numbers that follow are only as calculated, and are too unsure to count as results. In r²SCAN+rVV10 the least direct gap is only 0.21 eV, under our limit of 0.3 eV, below which the response to a field may not be converged.", "Piezoelectric stress coefficients, with x along a and y in the plane of a and b: e₁₄ = −0.18, e₁₅ = −0.01, e₃₁ = 0.02 and e₃₆ = −0.06 C/m². Strain coefficients, for a free crystal, as calculated but too unsure to count: d₁₄ = −7.5, d₁₅ = −0.3, d₃₁ = 0.7 and d₃₆ = −2.5 pC/N.", "Elastic constants, with the atoms free and no field: C₁₁ = 70.1, C₁₂ = 47.6, C₁₃ = 48.5, C₃₃ = 68.6, C₄₄ = 23.4, C₆₆ = 24.7 and C₁₆ = −0.3 GPa.", "The longitudinal e is largest in size along (x, y, z) = (0.58, 0.58, 0.58), at −0.16 C/m². Of that, +0.85 comes from the electrons with the atoms held, and −1.01 from the atoms' shifts.", "A plate's most nearly longitudinal thickness vibration has a coupling k² of up to 0.2%, with the plate's normal along (x, y, z) = (0.58, 0.58, 0.58). Along it, the static permittivity with the cell held is 18.3, and the stiffness against stretching is 87 GPa. A shear thickness vibration's k² is up to 0.8%, with the normal along (x, y, z) = (0.71, 0.71, 0.00). Its motion is along (x, y, z) = (0.00, 0.00, 1.00), with an e of 0.18 C/m² in size and a stiffness at zero field of 23.4 GPa. The static permittivity along that normal is 18.6.", "In a film that its substrate holds in the plane, the transverse coefficient e₃₁,f, which is the charge on its faces for a stretch in the plane, is up to 0.19 C/m² in size, with the film's normal along (x, y, z) = (0.53, 0.58, 0.62). With that normal, e₃₁,f is +0.19 C/m² for a stretch along (x, y, z) = (−0.58, −0.28, 0.77), against +0.11 for one across that. Of the +0.19, −0.77 comes from the electrons with the atoms held, and +0.96 from the atoms' shifts. The harvesting figure e₃₁,f²/ε is up to 0.22 GPa, with the normal along (x, y, z) = (0.53, 0.58, 0.62), where the film's relative permittivity is 18.2.", "In size, the largest longitudinal d is 3.4 pC/N, along (x, y, z) = (0.58, 0.58, 0.58). The largest voltage coefficient g of a plate with electrodes on its faces, which is d over the free crystal's permittivity, both along its normal, is 20.8 mV m/N, along (x, y, z) = (0.57, 0.57, 0.58). The largest shear coefficient of any cut is 7.5 pC/N in size, with the field along a, and the shear in the plane normal to the field. The crystal isn't polar, so an equal pressure on all sides gives no polarisation.", "The electrons' and the atoms' parts largely cancel, so e and the figures that follow from it are rough.", "A run warned that its k-mesh is coarse for the Berry phase, since the states at two neighbouring points overlap by only 0.73. So e and the figures that follow from it may be off, by an amount that we haven't tested."]}, "run_times": {"this_property": ["r²SCAN+rVV10 finite-difference Γ-point phonons with their ground state (8 atoms, 144 k-points): 2.5 min on 16 vCPUs (Intel Xeon).", "r²SCAN DFPT permittivity and Born charges with their ground state (8 atoms, 144 k-points, 9×9×9 k-mesh for the density and further k-points of its own for the field's response): 4.1 min on 16 vCPUs (Intel Xeon).", "r²SCAN+rVV10 single point with Berry-phase polarisation (8 atoms, 7×7×7 k-mesh): 33 s on 4 vCPUs (Intel Xeon).", "r²SCAN+rVV10 single point with Berry-phase polarisation, 4 runs (8 atoms, 7×7×7 k-mesh): 25 to 61 s each on 16 vCPUs (Intel Xeon), summing to 2.4 min.", "Together these used 2.4 vCPU-hours."]}}